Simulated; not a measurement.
{"material": "amorphous Al₇₅La₂₅ oxide", "nominal_atomic_percent": {"Al": 30.0, "La": 10.0, "O": 60.0}, "how_its_cells_were_made": "The learned potential PET-MAD-S 1.6 cooled 6 melts of about 100 atoms (starting temperature 3300 to 4400 K) at 73 to 97 K/ps, with its pressure corrected to DFT's, to 45% of their starting temperature, and then to 300 K in a few ps. VASP, in r²SCAN+rVV10 without spin, then relaxed each glass's atoms and volume at 0 K. Springs kept the hot anions from pairing. So fast a quench leaves more disorder than a real glass has, and the composition may really crystallise or unmix.", "cells": 6, "density": {"method": "The volume that VASP's r²SCAN+rVV10 gave after the learned potential's quench.", "known_error": "It was 4% from the measured density (root mean square) in 45 oxide glasses and dense films.", "g_per_cm3": 4.18}, "thermal_conductivity": {"method": "Calculated by the harmonic theory of Allen and Feldman, in r²SCAN+rVV10 without spin, by our plane-wave PAW DFT code. That relaxed each cell's atoms again at its volume, to 0.003 eV/Å, and found its force constants by perturbation theory, at 500 eV and Γ. They were interpolated to 4×4×4 wavevectors, with the long-ranged forces of the Born charges. A mode's diffusivity sums its couplings to the others by the heat flux, and we gave that sum's delta function a Gaussian's standard deviation of 1.3 meV, which is four spacings of the lower half of the modes. The modes have Bose–Einstein statistics, and the structure is frozen at every temperature. Anharmonicity, the long free paths of sound waves, any electrons' heat and a film's interfaces are left out.", "known_error": "It usually reads low, and it failed its check on films. For about 55 bulk oxide glasses at room temperature, it gave a median 0.8 of the measured value, and 0.65 to 1.1 for eight in ten. About a quarter of those were measured as diffusivities, which we multiplied by our own heat capacities. For 19 oxide and nitride films the median was 0.8 too, but that range was 0.5 to 1.6, and it predicted the changes between one laboratory's films no better than assuming none. In–Zn and In–Ga–Zn oxides read 0.45 to 0.75, and no oxide of Hf or Zr could be checked. Other temperatures are nearly unchecked, and the cold values can be much lower still, as Si₃N₄'s was at 100 K.", "numerical_tests": "In tests on three to fourteen oxide cells each, other k-points, a higher cutoff or HSE06 moved the value at 300 K by under 2%. Twice the atoms moved Al₂O₃'s by 2%, and SiO₂'s by −1 ± 8%. VASP's force constants, with our own sum, agreed within 3% in two cells.", "cautions": ["Some of these results are doubtful; see the notes after them."], "at_300_k_w_per_m_k": 0.993, "its_standard_error_over_the_cells": 0.01, "by_cell_at_300_k_w_per_m_k": {"1": 0.966, "2": 0.961, "3": 1.01, "4": 0.993, "5": 1.03, "6": 0.999}, "thermal_diffusivity_at_300_k_mm2_per_s": 0.436, "by_temperature_w_per_m_k": {"100 K": 0.426, "150 K": 0.636, "200 K": 0.794, "250 K": 0.909, "300 K": 0.993, "400 K": 1.1, "500 K": 1.16, "600 K": 1.2}, "notes_on_the_results": {"cautions": ["In cell 3, some interpolated modes away from Γ are imaginary, and are left out."]}}, "minimum_thermal_conductivity": {"method": "Cahill and Pohl's formula, for comparison, with the speeds of sound from Voigt's averages of VASP's r²SCAN+rVV10 elastic constants. For those a learned potential proposed how the ions follow a strain.", "known_error": "For about 75 oxides and nitrides, the value at 300 K was a median 1.0 times the measured one, and 0.7 to 1.6 for eight in ten. Such cells' Young's moduli average about a fifth under the measured ones, so the speeds are probably a tenth low.", "longitudinal_and_transverse_speeds_km_per_s": [6.04, 3.23], "at_300_k_w_per_m_k": 1.1, "at_high_temperature_w_per_m_k": 1.3}, "thermodynamics": {"method": "Our harmonic sums over the same r²SCAN+rVV10 modes of our DFT code, at constant volume.", "known_error": "They weren't checked against measurements. They leave out anharmonicity, expansion, the glass transition and the configurational entropy.", "heat_capacity_j_per_g_k": {"100 K": 0.198, "150 K": 0.312, "200 K": 0.408, "250 K": 0.485, "300 K": 0.545, "400 K": 0.627, "500 K": 0.676, "600 K": 0.706}, "vibrational_entropy_at_300_k_j_per_k_and_mole_of_atoms": 16.7, "zero_point_energy_mev_per_atom": 81.1}, "vibrations": {"method": "Our sums over the same harmonic r²SCAN+rVV10 modes and Allen–Feldman diffusivities of our DFT code, with the cells pooled. A participation ratio is 1 where all atoms share a mode's energy equally.", "known_error": "They weren't checked against measurements. In four cells of various glasses, VASP's wavenumbers agreed within about 5 cm⁻¹ (root mean square). So small a cell describes the lowest band poorly, and overstates a localised mode's participation ratio.", "columns": ["per cent of the modes", "their mean diffusivity in mm²/s", "per cent of the conductivity at 300 K", "their mean participation ratio at Γ", "per cent of the infrared intensity at Γ, by the Born charges of every cell"], "by_wavenumber_per_cm": {"0 to 100": [6.8, 0.611, 13.7, 0.13, 1.3], "100 to 200": [14.1, 0.489, 21.9, 0.36, 5.8], "200 to 300": [14.8, 0.485, 21.1, 0.48, 7.6], "300 to 400": [14.4, 0.477, 18.1, 0.47, 11.5], "400 to 500": [11.9, 0.411, 11.2, 0.43, 12.6], "500 to 600": [9.6, 0.308, 5.7, 0.36, 12.2], "600 to 700": [9.1, 0.269, 3.9, 0.32, 15.4], "700 to 800": [9.1, 0.2, 2.3, 0.22, 19.4], "800 to 900": [7.9, 0.237, 1.8, 0.18, 11.6], "900 to 1000": [2.3, 0.169, 0.3, 0.08, 2.4], "1000 to 1100": [0.1, 0.055, 0.0, 0.02, 0.3]}}, "dielectric_response": {"method": "Perturbation theory in r²SCAN+rVV10 by our DFT code, on a shifted 2×2×2 mesh, with the ions' part from the harmonic modes at Γ. One soft mode can dominate that part in a cell, so these are medians over every cell.", "known_error": "These weren't themselves checked against measurements. In 356 oxide cells both constants were a median 2% above those of a method in VASP, whose static constant erred by about 25% against measured oxides. That one was 1.6 to 1.8 times too high for five of nine films with much La or Zr, and only 0.4 to 0.6 of the four highest measured constants, those of Nb₂O₅, SrTa₂O₆, LaLuO₃ and a bismuth borate.", "electronic_dielectric_constant": 3.21, "static_dielectric_constant": 13.2, "mean_born_charges_e": {"Al": 2.71, "La": 3.95, "O": -2.01}}, "run_times": ["r²SCAN+rVV10 relaxation, perturbation theory with a field and Allen–Feldman sums in our DFT code, 6 runs (100 atoms): 379 to 462 s each on 16 vCPUs (AMD EPYC)."]}